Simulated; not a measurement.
{"fragment": "NbF5", "formula": "NbF5", "covered_by": "CH3*, 10 in the cell, or 6.5 a nm²", "face": "NbSi₂(10-12)", "about": "Part of a network of reactions for the thermal atomic layer deposition of NbSi2 on itself. The slab was cut from the crystal at rev-vdW-DF2's lattice (a = 4.810, c = 6.607 Å), and is 7.6 Å thick, with its lowest 52% of atoms held and Si outermost. In rev-vdW-DF2 it had the lowest surface energy, by only 1 to 3%, of 24 endings of 6 low-index faces that aren't polar, each in its smallest cell, at chemical potentials midway between those of the film's equilibria with its two neighbouring solids. In rev-vdW-DF2's tests of this slab with Cl, CO and an adatom, a finer k-mesh than the energies' moved an energy of adsorption by up to 0.006 eV (0.5%), a wider cell (where the site was the same) by 0.01 eV (1.0%), and more held layers by 0.03 eV (2.5%), where the percentages are of those energies' mean size.", "method": "Plane-wave PAW DFT in our DFT code. rev-vdW-DF2 made the structures and vibrations, from starts that learned potentials proposed, and r²SCAN+rVV10, optB88-vdW and RPBE are single points on those structures. optB88-vdW is close kin to rev-vdW-DF2, so their agreement shows little. RPBE has no dispersion, so it binds large fragments too weakly, to the slab and to each other. A star marks what is adsorbed. Energies are electronic, with no zero-point energy unless they say so. PET-MAD ran with D3 dispersion. The slab is Nb27Si60, with its lowest 45 atoms held, in a cell of 1.53 nm² by 27.5 Å, with a dipole correction. Its k-mesh is 2×2 shifted for structures and 3×3 shifted for energies, which are extrapolated from a Gaussian smearing of 0.2 eV. Each energy had a search for lower electronic states. rev-vdW-DF2's also tested for a magnet, and the other methods have spin only where it found one. In a bond or a structure the slab's atoms are marked (s) and the layer's (l), and z is from the slab's highest atom under the layer alone. Atoms count as bonded within 1.22 times the sum of their covalent radii plus 0.1 Å, and hollows of different stacking aren't told apart. Wavenumbers are with the slab held still, so by the reduced mass the stretch of a bond to one of its atoms is too low, by up to about half where that atom is much the lighter. The layer is held still too, so the stretch of a heavy atom's bond to one of its light atoms can be several times too low. The layer's copies are spectators, and whatever the equation names is added to them. Every structure has that same count, which stay whole on the slab but are arranged anew, and its energy is taken against the layer alone, as its own search arranged it, which needn't be the lowest way. What is added can squeeze the spectators into the rest of a small cell, which can cost more than on a wide face at this coverage. Only a metal atom that is added, bare or in a complex, may bond to spectators, and not if one of its ligands is their like. Any other bond to one counts as another species, and so as another step. Whether such a layer would form, or last at a process's temperature, isn't tested here.", "the_layer_alone_in_rev-vdW-DF2": {"copies_by_their_bonds": {"C to 1 Nb and 1 Si; H to 1 Nb": 6, "C to 1 Si": 4}, "it_rebuilds_the_face": "It moves atoms of the slab by up to about 1.2 Å."}, "known_errors": ["Against 9 binding energies of H, O and small molecules on Ru, Rh and Ir, derived from measurements, the mean absolute error was 0.33 eV (29% of the mean size) in rev-vdW-DF2, 0.49 (43%) in r²SCAN+rVV10, 0.33 (29%) in optB88-vdW and 0.29 (25%) in RPBE. In rev-vdW-DF2, all of them were too strong. RPBE's error is mostly that of NH₃ and two alkanes, which it binds too weakly or not at all. In rev-vdW-DF2, 7 differences between them of over 0.2 eV (0.61 on average) were 25% off, and 100% had the right sign. So rev-vdW-DF2 missed our pass mark (0.2 eV and 25%, with differences under 50% off and 85% right in sign). Trends between faces are barely tested. No measured case had a halogen, a precursor or a large ligand, or was on Mo or a compound.", "In all 26 whole reactions that were checked against tabulated enthalpies (of metal halides, carbonyls and RuO₄), all four methods put the way from the gaseous precursor to the film too far uphill, by a mean 1.6 to 1.9 eV a molecule (47% to 57% of the mean size). Their spread doesn't show this error, and how it's shared among the steps is unknown.", "That check is of clean faces. Among spectators only two values were checked, water's binding among O on Ru and CO's barrier to burning among O on Rh (with 0.44 of a layer, against the measured 0.5), and the mean absolute error was 0.18 eV (20% of the mean size) in rev-vdW-DF2, 0.33 (37%) in r²SCAN+rVV10, 0.18 (21%) in optB88-vdW and 0.27 (30%) in RPBE. These are too few for a pass.", "A lower arrangement may exist. A fragment that is no step's reactant has seldom had such a start.", "Of 161 random states and tops on covered faces, a search twice as long from another seed found one lower by over 0.1 eV for 29 (18%), by 1.12 eV at most, and only a higher one for 25. It found one for 1 of the 2 that had none.", "In 14 random cases with no spin in the narrower cells, VASP's r²SCAN+rVV10 gave the saddles' heights over their two ends within 0.008 eV of this program's on average (1.0% of their mean size), and 0.04 eV at worst."], "search": "The learned potential PET-MAD relaxed 112 starts, and then 96 changes to the lowest. The starts brought the free molecule down onto the layer or into a hole in it, or took its poses from the clean face, so a lower form may lie behind a barrier. Some were set aside, as it broke up (5 starts); one of the slab's atoms left its site (1 start). Another learned potential relaxed the lowest again. DFT relaxed 6 of the proposed structures.", "reaction": "NbF5(g) → NbF5*", "its_energy_eV": {"covered": {"rev-vdW-DF2": -0.45, "r²SCAN+rVV10": -0.55, "optB88-vdW": -0.61, "RPBE": 0.12, "range": "0.73 eV, 169% of their mean size (0.16 eV without RPBE)", "signs": "differ, but only by RPBE's"}, "clean": {"rev-vdW-DF2": -0.71, "r²SCAN+rVV10": -1.01, "optB88-vdW": -0.78, "RPBE": 0.67}}, "rise_from_the_clean_face_eV": {"rev-vdW-DF2": 0.26, "r²SCAN+rVV10": 0.46, "optB88-vdW": 0.17, "RPBE": -0.55, "range": "1.01 eV, 281% of their mean size (0.29 eV without RPBE)", "signs": "differ, but only by RPBE's"}, "in_rev-vdW-DF2": {"bonded": "it lies clear of the slab", "bonded_on_the_clean_face": "Nb to 2 Nb and 3 Si; F to 1 Si (×3); F to 1 Nb", "bonds_to_the_slab_Å": "none, and the nearest contact is 3.86 Å", "own_bonds_Å": {"Nb1–F2": 1.9, "Nb1–F3": 1.89, "Nb1–F4": 1.9, "Nb1–F5": 1.89, "Nb1–F6": 1.85}, "bader_charge_e": -0.28, "bader_charges_e": {"Nb1": 2.86, "F2": -0.64, "F3": -0.63, "F4": -0.64, "F5": -0.64, "F6": -0.59}, "work_function_eV": {"the_layer_alone": 3.54, "with_it": 4.03}, "moment_of_the_cell_μB": 0.23, "wavenumbers_cm-1": "18 21 28 33 57 64 72 156 169 181 225 229 283 560 600 644 649 694", "to_the_nearest_spectators_Å": ["F5–H(l) 2.54", "F4–H(l) 2.55", "F2–H(l) 2.63"], "structure_Å": "Nb1 0.00 0.00 3.80; F2 1.80 0.60 3.88; F3 -0.48 1.82 3.66; F4 -1.60 -0.38 2.86; F5 0.70 -1.55 2.96; F6 -0.38 -0.50 5.54; H(l) -0.07 -3.63 1.71; H(l) -3.89 0.27 1.94; H(l) 3.15 -0.05 1.73"}, "notes": ["NbF5* is bound differently on the clean face (Nb to 2 Nb and 3 Si; F to 1 Si (×3); F to 1 Nb), so the two faces' values are of unlike states."], "doubts": ["Some of these results are doubtful; see the notes after them."], "notes_on_the_results": {"doubts": ["NbF5*, with the layer, moves an atom of the slab by about 1.21 Å, so it doesn't simply lie on the face as that was cut.", "In rev-vdW-DF2 1 of 6 starts of NbF5* didn't stay as they were. The lowest of those moved an atom of the surface by 2.0 Å, 0.88 eV above the given state.", "In NbF5* on the clean face one Nb–F bond is 2.40 Å, against another's 1.89, so that ligand has nearly left."]}, "run_times": ["a search for a fragment's layers with the learned potential PET-MAD (167 atoms): 6,294 s on 16 vCPUs (AMD EPYC).", "anneals by molecular dynamics, and relaxations with a learned potential, and not DFT (127 atoms): 139 s on one shared H100.", "relaxations with a learned potential, and not DFT, 2 runs (127 to 133 atoms): 2 to 3 s each on one shared H100.", "rev-vdW-DF2 relaxation of a slab in our DFT code, 10 runs (127 to 133 atoms): 158 to 563 s each on 16 vCPUs (AMD EPYC, Intel Xeon).", "rev-vdW-DF2 single point on a slab in our DFT code, with a search for lower electronic states, 6 runs (127 to 133 atoms): 28 to 757 s each on 16 vCPUs (AMD EPYC, Intel Xeon).", "a search for a fragment's poses with the learned potential PET-MAD (93 atoms): 901 s on 16 vCPUs (AMD EPYC).", "a search for a fragment's poses among spectators with the learned potential PET-MAD (133 atoms): 2,028 s on 16 vCPUs (AMD EPYC).", "r²SCAN+rVV10 single point on a slab in our DFT code, with a search for lower electronic states, 2 runs (127 atoms): 181 to 193 s each on 16 vCPUs (AMD EPYC).", "optB88-vdW single point on a slab in our DFT code, with a search for lower electronic states, 2 runs (127 atoms): 93 to 107 s each on 16 vCPUs (AMD EPYC, Intel Xeon).", "RPBE single point on a slab in our DFT code, with a search for lower electronic states, 2 runs (127 atoms): 46 to 71 s each on 16 vCPUs (AMD EPYC).", "rev-vdW-DF2 force constants of an adsorbate by finite differences in our DFT code (133 atoms): 900 s on 16 vCPUs (Intel Xeon).", "r²SCAN+rVV10 single point on a slab in our DFT code, with a search for lower electronic states, 2 runs (133 atoms): 201 to 592 s each on 32 vCPUs (AMD EPYC, Intel Xeon).", "optB88-vdW single point on a slab in our DFT code, with a search for lower electronic states, 2 runs (133 atoms): 121 to 122 s each on 32 vCPUs (AMD EPYC).", "RPBE single point on a slab in our DFT code, with a search for lower electronic states, 2 runs (133 atoms): 99 to 243 s each on 32 vCPUs (AMD EPYC, Intel Xeon).", "rev-vdW-DF2 relaxation with a molecule's height held in our DFT code, with the learned potential PET-MAD choosing the steps, 2 runs (133 atoms): 405 to 666 s each on 16 vCPUs (AMD EPYC)."]}